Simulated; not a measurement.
{"formula": "SrLaAgTe3", "space_group": "C2/m", "property": "orbital make-up of the electronic states", "method": {"name": "r²SCAN+rVV10, with Löwdin's projections of the states", "program": "our DFT code", "known_error": "In our tests on 61 crystals, our DFT code and VASP agreed within 0.05 eV on a centre and 1 point on a share nine times in ten, but another choice of orbitals often changes a share by 10 to 60% of itself, and typically moves a centre by 0.1 eV, or by 0.3 for an early metal's d and 0.7 for a metal's p."}, "notes": ["Our DFT code projects the states on free atoms' orbitals, made orthogonal by Löwdin's method, and our own script averages over energy, so counts and shares are approximate.", "A shell's centre is the mean energy of the middle 80% of its filled states, over all its element's atoms, and its marks are the means around their 10% and 90% points. Its count includes its share of the bonds, so a formally empty shell has one too.", "Energies are from the valence-band top, and states are counted down to −12 eV, or −17 for La 5d, Te 5s and Te 5p. A shell may have gaps between its marks, so its centre is a mean and needn't be a level. Weight in a distant band can pull a mark far out, and the centre too.", "The shares of the highest filled and the lowest empty state are means over any states that are degenerate with them. Those within 0.3 eV can differ, since a flatter band nearby can outweigh that state.", "The rest of the states lies in shells that aren't named, such as most elements' outer s, or in no orbital, as between the atoms. Most metals' empty p shells aren't projected on, so their neighbours' counts and shares take in part of that weight.", "The empty d shell of Sr is projected on for the shares, and not for the counts.", "The d shells of Sr and La are wide enough to take in part of the neighbours' states, so their weight in the filled states can be too high.", "The f shell of La is empty in the free atom, so its count is mixed in from other states, and its weight in the filled states depends much on the projection.", "These states are calculated without spin–orbit coupling, which would split Te 5p.", "The remaining notes are on the crystal's structure and ground state.", "r²SCAN+rVV10 puts Cu's and Ag's filled d levels too high, so such a compound's gap is typically 0.6 to 1.1 eV too narrow, and can close.", "With spin–orbit coupling a gap in r²SCAN+rVV10 is usually too narrow, so it needn't be nearer the real one than the gap without."], "structure": {"cell": {"a": 20.194, "b": 4.503, "c": 9.071, "beta": 103.37}, "sites": [["Ag", "4i", 0.0376, 0, 0.711], ["Sr", "4i", 0.3757, 0, 0.9316], ["La", "4i", 0.3363, 0, 0.4093], ["Te", "2a", 0, 0, 0], ["Te", "2d", 0, 0.5, 0.5], ["Te", "4i", 0.1716, 0, 0.3461], ["Te", "4i", 0.1802, 0, 0.8455]], "relaxed_in": "r²SCAN+rVV10", "starting_structure": "a calculated one from the Open Quantum Materials Database"}, "values": {"filled_shells": {"Ag 4d": {"electrons_per_atom": 9.9, "centre_eV": -3.82, "lower_mark_eV": -4.3, "upper_mark_eV": -2.4}, "La 5d": {"electrons_per_atom": 1.9, "centre_eV": null, "lower_mark_eV": null, "upper_mark_eV": -1.0}, "La 4f": {"electrons_per_atom": 0.2, "centre_eV": -1.3, "lower_mark_eV": -3.8, "upper_mark_eV": -0.4}, "Te 5s": {"electrons_per_atom": 1.8, "centre_eV": -10.44, "lower_mark_eV": -10.8, "upper_mark_eV": -9.3}, "Te 5p": {"electrons_per_atom": 4.9, "centre_eV": -1.96, "lower_mark_eV": -3.7, "upper_mark_eV": -0.7}}, "shares_within_0.3_eV_of_the_valence_band_top_percent": {"Te 5p": 74, "Ag 4d": 13, "La 5d": 4, "Sr 4d": 3, "La 4f": 3, "the rest": 2}, "shares_within_0.3_eV_of_the_conduction_band_bottom_percent": {"La 5d": 61, "Sr 4d": 24, "Te 5p": 6, "La 4f": 2, "the rest": 6}, "shares_of_the_highest_filled_state_percent": {"Te 5p": 73, "Ag 4d": 16, "La 5d": 4, "La 4f": 3, "Sr 4d": 3, "the rest": 1}, "shares_of_the_lowest_empty_state_percent": {"La 5d": 63, "Sr 4d": 27, "Te 5p": 2, "the rest": 6}}, "ground_state": {"method": "r²SCAN+rVV10", "program": "our DFT code", "energy_above_hull_meV_per_atom": 62, "magnetic_order": "none"}, "notes_on_the_results": {"notes": ["Part of La 5d lies far down, among the s bands, which pull its lower mark down to −9.0 eV, and can pull its centre too, which comes out at −2.78 eV, so neither is given as a value."]}, "run_times": {"this_property": ["Our DFT code, r²SCAN+rVV10 single point with density of states, 2 runs (12 atoms, 196 k-points, 1,183-point k-mesh for the density of states): 1.9 to 3.1 min each on 16 vCPUs (Intel Xeon).", "Of these, the runs added for the analysis of the shells (methods run: r²SCAN+rVV10) used 49 vCPU-minutes.", "Of these, the runs added for the analysis of the band edges (methods run: r²SCAN+rVV10) used 30 vCPU-minutes.", "A calculation may also rest on runs that weren't added for it."]}}